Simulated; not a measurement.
{"formula": "Y3Rh2Si2", "space_group": "Pbcm", "property": "orbital make-up of the electronic states", "method": {"name": "r²SCAN, with Löwdin's projections of the states", "program": "our DFT code", "known_error": "In our tests on 61 crystals, our DFT code and VASP agreed within 0.05 eV on a centre and 1 point on a share nine times in ten, but another choice of orbitals often changes a share by 10 to 60% of itself, and typically moves a centre by 0.1 eV, or by 0.3 for an early metal's d and 0.7 for a metal's p."}, "notes": ["Our DFT code projects the states on free atoms' orbitals, made orthogonal by Löwdin's method, and our own script averages over energy, so counts and shares are approximate.", "A shell's centre is the mean energy of the middle 80% of its filled states, over all its element's atoms, and its marks are the means around their 10% and 90% points. Its count includes its share of the bonds, so a formally empty shell has one too.", "Energies are from the Fermi level, and states are counted down to −12 eV, or −17 for Y 4d and Si 3p. A shell may have gaps between its marks, so its centre is a mean and needn't be a level. Weight in a distant band can pull a mark far out, and the centre too.", "Densities of states are of both spins, and are converged to about 5%, except beside narrow peaks and in dips. Those at the Fermi level are averaged over about 0.1 eV, so beside a steep edge they take in its tail.", "The rest of the states lies in shells that aren't named, such as most elements' outer s, or in no orbital, as between the atoms. Most metals' empty p shells aren't projected on, so their neighbours' counts and shares take in part of that weight.", "The d shell of Y is wide enough to take in part of the neighbours' states, so its weight in the filled states and at the Fermi level can be too high."], "caution": "The crystal's structure or ground state is in some doubt; see the notes after the results.", "structure": {"cell": {"a": 5.637, "b": 7.761, "c": 12.999}, "sites": [["Y", "4d", 0.1246, 0.2465, 0.25], ["Y", "8e", 0.3615, 0.6046, 0.1044], ["Rh", "8e", 0.1437, 0.5277, 0.5882], ["Si", "4c", 0.1039, 0.25, 0], ["Si", "4d", 0.3573, 0.8944, 0.25]], "relaxed_in": "r²SCAN", "starting_structure": "a calculated one from the Materials Project"}, "values": {"filled_shells": {"Y 4d": {"electrons_per_atom": 2.0, "centre_eV": -2.41, "lower_mark_eV": -6.1, "upper_mark_eV": -0.4}, "Rh 4d": {"electrons_per_atom": 8.4, "centre_eV": -3.0, "lower_mark_eV": -4.6, "upper_mark_eV": -1.6}, "Si 3p": {"electrons_per_atom": 3.0, "centre_eV": -2.98, "lower_mark_eV": -4.9, "upper_mark_eV": -0.9}}, "states_at_the_fermi_level_per_eV_per_atom": 0.49, "mean_states_per_eV_per_atom_in_ranges_from_the_fermi_level": {"−1.5 to 0 eV": 0.53, "−0.3 to 0 eV": 0.5, "0 to 0.3 eV": 0.64, "0 to 1.5 eV": 0.76}, "shares_at_the_fermi_level_percent": {"Y 4d": 53, "Rh 4d": 17, "Si 3p": 15, "the rest": 15}, "states_at_the_fermi_level_per_eV_per_atom_of_its_element": {"Y 4d": 0.61, "Rh 4d": 0.3, "Si 3p": 0.25}}, "ground_state": {"method": "r²SCAN", "program": "our DFT code", "energy_above_hull_meV_per_atom": 0, "magnetic_order": "ferromagnetic"}, "notes_on_the_results": {"notes": ["Within 1.5 eV of the Fermi level the density of states, per eV and atom and averaged over about 0.1 eV, is highest (0.91) at +0.50 eV. Within 1.5 eV of the Fermi level it is lowest (0.34) at −0.60 eV.", "The remaining notes are on the crystal's structure and ground state.", "DFT often gives a metal weak moments that the real one lacks, so this one's may not be real."]}, "run_times": {"this_property": ["Our DFT code, r²SCAN single point with density of states (28 atoms, 105 k-points, 540-point k-mesh for the density of states, spin-polarised): 3.1 min on 16 vCPUs (AMD EPYC)."]}}